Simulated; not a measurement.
{"formula": "SrTcO3", "space_group": "Imma", "property": "magnetocrystalline anisotropy and orbital moments", "method": {"name": "r²SCAN with spin–orbit coupling, in the projected form, by second variation, without the spins' canting", "program": "dft", "known_error": "On insulators with first-row d³ or high-spin d⁵ ions in our tests, it missed the measured anisotropy by up to 0.35 meV per magnetic atom. On eight of those in the DFT code, second variation missed by up to 0.13 meV, which was half of that crystal's measured value, and gave the wrong sign for one with a tiny anisotropy. r²SCAN has no unique form for spins that can tilt. On 60 random magnets with small cells, in the DFT code but with older PAW data and coarser k-meshes, the spin–orbit part in its multicollinear form, which we trust less, differed from the projected form's by a median of 21%, and had the other sign for 6."}, "notes": ["With 4d and 5d ions we have set three insulators against measurements, whose sizes are uncertain by a factor of two or three. For SrRu₂O₆ and NaOsO₃ r²SCAN gave the measured easy axis, but a smaller size, by up to about five times, or fifteen with canting left out. For (NH₄)₂ReF₆, with rubidium standing in for its ammonium, it gave about twice the size that a powder's susceptibility suggests, and the other sign.", "The anisotropy is for 0 K, and includes the dipolar energy. We haven't tested the orbital moments against measurements.", "The remaining notes are on the crystal's structure and ground state.", "r²SCAN can choose the wrong magnetic order, or give one to a crystal that really has none."], "caution": "The crystal's structure or ground state is in some doubt; see the notes after the results.", "structure": {"cell": {"a": 5.577, "b": 7.88, "c": 5.632}, "sites": [["Sr", "4e", 0, 0.25, 0.497], ["Tc", "4a", 0, 0, 0], ["O", "4e", 0, 0.25, 0.9459], ["O", "8g", 0.25, 0.0284, 0.25]], "relaxed_in": "r²SCAN", "starting_structure": "a calculated one from the Materials Project"}, "values": {"anisotropy_constant_MJ_per_m3": 0.34, "anisotropy_energy_meV_per_magnetic_atom": 0.13, "easy_axis": "a", "hard_axis": "c", "direction_is_clear_of_the_known_error": false, "orbital_moments_μB": {"spins along a": {"Tc": -0.039}, "spins along b": {"Tc": -0.038}}}, "ground_state": {"method": "r²SCAN", "program": "dft", "energy_above_hull_meV_per_atom": 0, "magnetic_order": "antiferromagnetic"}, "notes_on_the_results": {"notes": ["In the calculated order, spins are opposed in all of the Tc–Tc pairs at 3.94 Å and in all at 3.96 Å. The real crystal's pattern can be another.", "Spin–orbit coupling is added to the collinear state by second variation. In r²SCAN the spin moments within atomic spheres are Tc ±1.50 μB. Without spin–orbit coupling, and on a rough k-mesh, the gap is about 1.4 eV.", "The easiest direction comes out as a. Spins along b cost 0.132 meV per magnetic atom more, and along c, the hardest, 0.168. The barrier between the first two is K = 0.341 MJ/m³, to within about 0.005 from the k-points and their smearing. In our tests on insulators semilocal functionals have missed by as much as this K, so which direction is easiest is in some doubt.", "In meV per magnetic atom, the energy along b less that along a is made of +0.132 from spin–orbit coupling in second variation and +0.000 from the dipolar fields between the atoms (without a sample's shape). Half the change in each element's spin–orbit energy is Sr −0.003, Tc +0.135, O +0.000. That splits what two elements cause together equally between them, and would add up to the first part if second order were exact.", "Orbital moments are means over a site's atoms, projected on orthogonalised (Löwdin) atomic orbitals, in second variation, and positive where parallel to the atom's spin.", "The dipolar part is summed over the spin density of the run without spin–orbit coupling. It leaves out each atom's field on itself, taking an atom to be all the points that lie nearest to it. With touching spheres as the atoms, it would be +0.001 meV per magnetic atom, in place of +0.000.", "In its projected form, r²SCAN sees the spin density only along the direction that is being tested, so a tilt of the spins away from that direction has no exchange field. Symmetry lets the spins cant when they lie along some of these directions. The projected form leaves out the energy of that canting, which can exceed the whole anisotropy, and reverse its sign. Second variation in the multicollinear form, which includes canting but can also give an ion a false anisotropy, above all one of spin ½, would make the whole energy along b less that along a +0.056 meV per magnetic atom, in place of +0.132.", "The finest k-mesh has 512 points, with a smearing of 0.05 eV. The directions are compared by their free energies at that smearing. The PAW data and the cutoff, of 594 eV, are the defaults of the DFT code.", "The remaining notes are on the crystal's structure and ground state.", "Without a U, the gap in r²SCAN of a compound with moments on an open d shell can be several times too narrow."]}, "run_times": {"this_property": ["r²SCAN single point (10 atoms, 4×4×4 k-mesh, spin-polarised): 13 s on 4 vCPUs (Intel Xeon).", "NumPy and SciPy, dipolar sum over the spin density: 6 s on 4 vCPUs (Intel Xeon).", "r²SCAN single point with force-theorem magnetic anisotropy, continued from the converged state, 2 runs (10 atoms, 4×4×4 k-mesh, 8×8×8 k-mesh for the non-self-consistent bands, spin-polarised): 92 to 97 s each on 4 vCPUs (Intel Xeon).", "Together these used 14 vCPU-minutes."]}}